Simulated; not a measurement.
{"formula": "Cs2RbFeCl6", "space_group": "Fm-3m", "property": "electric field gradients and quadrupole couplings", "method": {"name": "r²SCAN+U+rVV10 (U = 2.5 eV on Fe)", "program": "dft", "known_error": "In our tests on 74 crystals, none a known magnet or with a U, 83 quadrupole couplings lay typically 10% from the measured ones, but small ones can be far off, and in four salts with nearly degenerate d orbitals Fe's Mössbauer splittings were mostly 1.6 to 3 times too large."}, "notes": ["The gradients are for atoms at rest. Vzz is the tensor's principal value of largest size. A coupling is the size of eQVzz/h, for the isotope's tabulated quadrupole moment Q (Stone, IAEA, INDC(NDS)-0833, 2021).", "The gradients are those of the magnetic state, whose order, uneven filling of the orbitals or slight distortion can give a site a gradient or an asymmetry that the structure's symmetry forbids. Where it makes a site's atoms differ, the largest is given. An NQR line leaves out the hyperfine field of that order, which would split it.", "The remaining notes are on the crystal's structure and ground state.", "In our tests on five chlorides and bromides, the gap in r²SCAN with a U was up to 1.5 eV too narrow.", "r²SCAN+U+rVV10 can choose the wrong magnetic order, or give one to a crystal that really has none."], "values": {"sites": {"Cs": {"Vzz_1e21_V_per_m2": 0.0}, "Rb": {"Vzz_1e21_V_per_m2": 0.03, "asymmetry": 0.0, "isotope": "87Rb", "quadrupole_coupling_size_MHz": 0.097, "highest_NQR_line_MHz": 0.048}, "Fe": {"Vzz_1e21_V_per_m2": 0.0}, "Cl": {"Vzz_1e21_V_per_m2": 9.47, "asymmetry": 0.0, "Vzz_axis": "along ⟨100⟩ (towards a neighbouring Fe)", "isotope": "35Cl", "quadrupole_coupling_size_MHz": 18.7, "highest_NQR_line_MHz": 9.35}}}, "structure": {"cell": {"a": 10.841}, "sites": [["Cs", "8c", 0.25, 0.25, 0.25], ["Rb", "4a", 0, 0, 0], ["Fe", "4b", 0.5, 0.5, 0.5], ["Cl", "24e", 0.2799, 0, 0]], "relaxed_in": "r²SCAN+U+rVV10 (U = 2.5 eV on Fe)", "starting_structure": "a calculated one from the Open Quantum Materials Database"}, "ground_state": {"method": "r²SCAN+U+rVV10", "program": "dft", "energy_above_hull_meV_per_atom": 24, "magnetic_order": "antiferromagnetic"}, "notes_on_the_results": {"notes": ["Among the atoms of Cl, Vzz lies along 3 different directions.", "By Löwdin's projections, Cl's p orbital along the axis of Vzz holds 1.78 electrons, and the two across it 1.90 each on average. These counts move charge from anions to cations, so they compare only between sites with like neighbours, and to about 0.03 electron. In our tests an imbalance of under 0.2 electron followed the gradient poorly."]}, "run_times": {"this_property": ["r²SCAN+U+rVV10 single point with electric field gradients (20 atoms, 64 k-points, spin-polarised): 30 s on 16 vCPUs (Intel Xeon).", "r²SCAN+U+rVV10 single point (20 atoms, 64 k-points, spin-polarised): 20 s on 16 vCPUs (Intel Xeon).", "Together these used 13 vCPU-minutes."]}}